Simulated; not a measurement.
{"formula": "Li4CoSnO6", "space_group": "C2", "property": "magnetocrystalline anisotropy and orbital moments", "method": {"name": "r²SCAN with spin–orbit coupling, by second variation with a local stand-in for r²SCAN's exchange–correlation kernel in the spins' response", "program": "dft", "known_error": "Our tests hardly cover such a crystal, and so don't give its error."}, "notes": ["These values belong to the calculated collinear order, which may well not be the real one, and another order would have others.", "In the calculated order, spins are parallel out to 5.05 Å, and opposed in all of the Co–Co pairs at 5.08 Å and in half at 5.11 Å. The real crystal's pattern can be another.", "Spin–orbit coupling is added to the collinear state by second variation. In r²SCAN the spin moments within atomic spheres are Co ±0.89 μB. This calculation leaves out the U, so its moments and gap differ from the ground state's. Without spin–orbit coupling, and on a rough k-mesh, the gap is about 0.8 eV.", "Orbital moments are means over a site's atoms, within atomic spheres, in second variation, and positive where parallel to the atom's spin.", "The finest k-mesh has 672 points, with 124 empty bands and a smearing of 0.05 eV.", "The anisotropy is for 0 K, and includes the dipolar energy. We haven't tested the orbital moments against measurements.", "The remaining notes are on the crystal's structure and ground state.", "In our tests on oxides, the gap in r²SCAN with a U missed measured ones by 0.5 eV on average, and was about as often too wide as too narrow.", "r²SCAN+U can choose the wrong magnetic order, or give one to a crystal that really has none."], "caution": "Some of these results are doubtful; see the notes after them.", "values": {"anisotropy_constant_MJ_per_m3": 0.08, "anisotropy_energy_meV_per_magnetic_atom": 0.054, "easy_axis": "[0.01 −0.01 1]", "hard_axis": "[−0.10 1 0.01]", "direction_is_clear_of_the_known_error": null, "orbital_moments_μB": {"spins along [0.01 −0.01 1]": {"Co": 0.018}, "spins along [1 0.03 0.32]": {"Co": 0.051}}}, "structure": {"cell": {"a": 5.081, "b": 8.876, "c": 5.049, "beta": 108.68}, "sites": [["Li", "2a", 0, 0, 0], ["Li", "2a", 0, 0.3223, 0], ["Li", "2a", 0, 0.6233, 0], ["Li", "2b", 0, 0.1513, 0.5], ["Co", "2b", 0, 0.4843, 0.5], ["Sn", "2b", 0, 0.8167, 0.5], ["O", "4c", 0.2205, 0.64, 0.7307], ["O", "4c", 0.2351, 0.4801, 0.2745], ["O", "4c", 0.2307, 0.3353, 0.7285]], "relaxed_in": "r²SCAN+U (U = 2.3 eV on Co)", "starting_structure": "a calculated one from the Open Quantum Materials Database"}, "ground_state": {"method": "r²SCAN+U", "program": "dft", "energy_above_hull_meV_per_atom": 19, "magnetic_order": "antiferromagnetic"}, "notes_on_the_results": {"notes": ["These values may be far off, even in sign, since it is an insulator whose Co has 3 of one spin's d orbitals, and 2 of the other's, over 80% full.", "The easiest direction comes out as [0.01 −0.01 1]. Spins along [1 0.03 0.32] cost 0.054 meV per magnetic atom more, and along [−0.10 1 0.01], the hardest, 0.087. The barrier between the first two is K = 0.080 MJ/m³. In our tests on insulators semilocal functionals have missed by as much as this K, so which direction is easiest is in some doubt. The order has less symmetry than the crystal, and this is for the domain whose spins are reversed by the shortest step along [1 −1 0] and kept by that along [110].", "In meV per magnetic atom, the energy along [1 0.03 0.32] less that along [0.01 −0.01 1] is made of +0.052 from spin–orbit coupling in second variation and +0.002 from the dipolar fields of every atom's moment, an anion's too (without a sample's shape). Half the change in each element's spin–orbit energy is Li +0.000, Co +0.022, Sn −0.005, O +0.020. That splits what two elements cause together equally between them, and would add up to the first part if second order were exact.", "The DFT code's own check of how the spins respond is poor here, so second variation may be far off a self-consistent result."]}, "run_times": {"this_property": ["r²SCAN single point with force-theorem magnetic anisotropy, 3 runs (24 atoms, spin-polarised): from 4.2 min (60 k-points) to 13 min (84 k-points, 672-point k-mesh for the non-self-consistent bands) on 16 vCPUs (Intel Xeon), summing to 21 min.", "pymatgen, Ewald sums of magnetic dipoles: 1 s on 4 vCPUs (AMD EPYC).", "Together these used 5.7 vCPU-hours."]}}